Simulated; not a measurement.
{"formula": "Sr6CaHf(BO3)6", "space_group": "R-3", "property": "a calculation that gave no result", "of": {"calculation": "the study of doping limits"}, "method": {"name": "the study of doping limits, for the crystal as relaxed in r²SCAN", "program": "VASP 6.6.1"}, "notes": ["The remaining notes are on the crystal's structure and ground state.", "The gap in r²SCAN is typically 20 to 30% too narrow, by our tests."], "structure": {"cell": {"a": 12.291, "c": 9.325}, "sites": [["Sr", "18f", 0.0362, 0.4666, 0.3128], ["Ca", "3a", 0, 0, 0], ["Hf", "3b", 0, 0, 0.5], ["B", "18f", 0.0597, 0.1961, 0.2376], ["O", "18f", 0.0068, 0.2641, 0.1906], ["O", "18f", 0.0345, 0.8669, 0.1538], ["O", "18f", 0.0437, 0.1587, 0.3825]], "relaxed_in": "r²SCAN", "starting_structure": "a calculated one from the Materials Cloud three-dimensional crystals database, as copied in the data set Massive Atomic Diversity"}, "ground_state": {"method": "r²SCAN", "program": "our DFT code", "energy_above_hull_meV_per_atom": 0, "magnetic_order": "none"}, "notes_on_the_results": {"notes": ["It was stopped before it finished."]}, "run_times": {"this_calculation": ["Our DFT code, HSE06 single point with band energies (32 atoms, 3×3×3 k-mesh, bands at 1 k-point): 1.8 min on 16 vCPUs (AMD EPYC).", "Our DFT code, r²SCAN DFPT Γ-point phonons, permittivity and Born charges with their ground state (32 atoms, 3×3×3 k-mesh, further k-points of its own for the field's response): 65 s on 16 vCPUs (AMD EPYC).", "Our DFT code, r²SCAN single point with band energies (32 atoms, 54 k-points, bands at 4 k-points): 8 s on 16 vCPUs (AMD EPYC).", "pydefect, finite-size charge corrections, 235 runs: 2 to 4 s each on 4 vCPUs, summing to 8.6 min."]}}